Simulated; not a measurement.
{"formula": "Fr2PoBr4Cl2", "space_group": "I4/mmm", "property": "effective masses", "method": {"name": "r²SCAN+rVV10 without spin–orbit coupling or phonons, as the bare bands' conductivity masses, averaged over each edge's carriers at 300 K", "program": "The DFT code and BoltzTraP2 26.3.1", "known_error": "Without spin–orbit coupling, masses in compounds of Tl, Pb, Bi, Po or At can be far off, and in our tests on two lead chalcogenides were about four times the measured ones or more."}, "notes": ["A carrier's mass is the harmonic mean over directions.", "The distance to the next band is the least at one k-point, among the states within 0.1 eV of the edge.", "Spin–orbit coupling on its heavy atoms can change the masses markedly.", "Coordinates of k are in the reciprocal axes of the conventional cell.", "The remaining notes are on the crystal's structure and ground state.", "Nearly all the compounds of Fr and Po from which the hull is built are copies of like elements' compounds, so a missing competing phase is likelier than usual.", "Without spin–orbit coupling, the gap in r²SCAN+rVV10 of a compound of Pb, Bi or Po can be far wider than the real one, as it is in PbTe and Bi₂Te₃.", "With spin–orbit coupling a gap in r²SCAN+rVV10 is usually too narrow, so it needn't be nearer the real one than the gap without."], "caution": "Some of these results are doubtful; see the notes after them.", "structure": {"cell": {"a": 7.696, "c": 10.942}, "sites": [["Fr", "4d", 0, 0.5, 0.25], ["Po", "2a", 0, 0, 0], ["Br", "8h", 0.2543, 0.2543, 0], ["Cl", "4e", 0, 0, 0.2393]], "relaxed_in": "r²SCAN+rVV10", "starting_structure": "a guess, made by putting other elements into another crystal's structure, with its cell estimated from like compounds, by learned potentials and a fit to DFT's volumes"}, "values": {"electron_mass_mₑ": 0.53, "electron_masses_by_direction_mₑ": {"in the ab plane": 0.45, "along c": 0.83}, "electron_density_of_states_mass_mₑ": 1.4, "effective_density_of_conduction_states_at_300_K_per_cm3": 4.1e+19, "conduction_bottom_at": "zone-boundary point k = (0.5, 0, 0.5)", "distance_to_the_next_conduction_band_eV": 0.89, "hole_mass_mₑ": 1.7, "hole_masses_by_direction_mₑ": {"in the ab plane": 1.2, "along c": 27}, "hole_density_of_states_mass_mₑ": 3.6, "effective_density_of_valence_states_at_300_K_per_cm3": 1.7e+20, "valence_top_at": "zone-boundary point k = (0.5, 0.5, 0.5)", "distance_to_the_next_valence_band_eV": 0.34}, "ground_state": {"method": "r²SCAN+rVV10", "program": "dft", "energy_above_hull_meV_per_atom": 4, "magnetic_order": "none"}, "notes_on_the_results": {"notes": ["With spin–orbit coupling the conduction bottom is at Γ, so the electrons' masses may differ from these."]}, "run_times": {"this_property": ["r²SCAN+rVV10 single point with band energies (9 atoms, 3×3×3 k-mesh, bands at 27 k-points): 26 s on 4 vCPUs (Intel Xeon).", "r²SCAN+rVV10 single point with band energies, 5 runs (9 atoms, 3×3×3 k-mesh): from 11 s (bands at 55 k-points) to 45 s (bands at 320 k-points) on 16 vCPUs, summing to 2.1 min.", "BoltzTraP2, band interpolation and Boltzmann transport (9 atoms, 5 bands, 466 irreducible k-points): 13 s on 4 vCPUs (Intel Xeon).", "Together these used 36 vCPU-minutes."]}}